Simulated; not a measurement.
{"formula": "C", "crystal": "diamond", "space_group": "Fd-3m", "property": "how much a point defect lowers the lattice thermal conductivity", "of": {"defect": "O on C's site", "site": "8a (0.125, 0.125, 0.125)", "charge": 2, "unpaired_electrons": 0, "guest's_distance_from_that_site_in_r²SCAN_Å": 0.0, "masses_amu": {"O": 16.0, "C": 12.0}, "1e20_per_cm3_as_percent_of_the_atoms": 0.056}, "series": ["Defects on C's site in diamond, at a charge of +2, as scatterers of heat", "O on C's site in diamond, at each charge, as a scatterer of heat", "O on C's site in different crystals, at a charge of +2, as a scatterer of heat"], "method": {"programs": "VASP 6.6.1 for the forces, phono3py 4.13 for three-phonon scattering and the Boltzmann equation, FourPhonon 1.3 for four-phonon scattering, and our own scripts for the sum over the three lowest branches, isotope scattering (by Tamura's formula), relaxations, force constants and T-matrix", "steps": ["The defect's spin and starting structure were taken from a separate search of ours in VASP, among several structures. By that search's energies in r²SCAN, set against HSE06's band edges, this is its stable charge for Fermi levels from 0 to 0.46 eV above the valence-band top, in a gap of 5.3 eV.", "It was relaxed in r²SCAN in supercells of 64 and 216 sites, and from r²SCAN's structure in HSE06 and in PBEsol in 64, each at that method's own lattice constants, in a uniform background charge. Since one k-point can distort a defect in the small supercell, r²SCAN relaxed it there with 4 symmetric ones, and the force that one alone then leaves was taken out of the other two methods' relaxations. Its distances and stretching constants are given for the large supercell in r²SCAN, and for the small one in the other two.", "In each of those, force constants were calculated for the guest and its first neighbours, and for any far-moved or spin-bearing atoms and their neighbours, by moves of ±0.02 Å, with symmetry used for equivalent atoms. In r²SCAN's small supercell that was done for the nearest 17 atoms, out to about the second neighbours, and every method takes the outer ones' part from there. HSE06 and PBEsol take the change from the small supercell to the large one from r²SCAN. Further out, to about 7 Å, the change in the force constants comes from the defect's strain and the pure crystal's third-order constants.", "Each phonon's rate of scattering is the T-matrix's, which holds to all orders for one defect in an endless crystal (after Mingo and others, 2010). It's averaged over the defect's orientations, multiplied by the concentration, and added to the phonon's other rates. A rate that is given for a frequency is a weighted mean over the phonons within about 12% of it, each scaled to it as the fourth power (or within about 20% and as the square, for the pure crystal's). So near a sharp resonance it can be far from the rate at that very frequency. Mass and bonds interfere, so their separate parts don't add up to the whole. A resonance here is a frequency at which one scattering channel's phase shift rises through an odd multiple of π/2, where that channel scatters as strongly as it can. It may be sharp or very broad, and is counted only if the shift goes on by at least 0.1π before it falls back. The shifts are found with the crystal's spectrum smoothed over about 0.2% of its highest frequency, so a resonance that needs a sharper feature of that spectrum, such as a flat band's edge, isn't counted. In 200 tests on coarser grids of frequencies and wavevectors, 96% gave the same result within 3%. In the others the lowest resonance moved by up to 60%, or was found on only one grid.", "The pure crystal was relaxed in each method, at 0 K and with no thermal expansion. HSE06's was relaxed in r²SCAN with the hybrid's change in the forces and stress added, as found in a supercell of 64 atoms.", "Its harmonic force constants come from moving each atom by ±0.02 Å, in r²SCAN in a supercell of 216 atoms. HSE06's and PBEsol's are those, plus the method's own difference from r²SCAN in 64 atoms. Each supercell has one k-point, away from Γ, and a cutoff of 420 eV.", "Its third- and fourth-order constants were fitted to the forces in small, randomly shaken supercells, in r²SCAN and in PBEsol. HSE06 has no fit of its own. It takes r²SCAN's, with the third order multiplied by 1.06, the ratio of the two methods' cubic forces in one shaken supercell.", "The conductivity is the lattice's alone, with three-phonon, four-phonon and natural isotope scattering, and is a mean over directions unless one is named. Relaxation times were summed over a mesh of 29,791 wavevectors, except in the three lowest branches, which our own script summed over 6,000 distinct ones that crowd towards Γ. There the three- and four-phonon rates are interpolated, with the three-phonon ones near Γ calculated on meshes two and four times as fine. For longer waves than were calculated, both are taken to fall as the square of the frequency. What the full solution of the Boltzmann equation adds to the relaxation times' result was taken from a mesh of 9,261 wavevectors, and the tunnelling between branches was added."], "known_error": "This method missed our pass mark against measurements at 300 K. For 11 impurities that give few free carriers, r²SCAN's added thermal resistivity is typically off by a factor of 1.6, either way, where the mark was 1.5. The worst three are off by 2.5 to 3, and the conductivity itself typically by 22%. Of 21 pairs of their samples that differ clearly, 15 are in the right order. A twelfth impurity gave no result. It's much worse for dopants that give free carriers. For five in Si, 3C-SiC and GaN, the measured added resistivity is typically four times r²SCAN's, and can be far more, probably because the carriers' own scattering is left out. So these values aren't those of a crystal with that many free carriers. The change in the force constants is cut off beyond the nearest atoms, in every method alike. Against r²SCAN's own forces for a frozen sound wave, on ten dopants, that put the bonds' part of the scattering off by about 10% in the middle of the acoustic band, and by a typical factor of 1.5 (2.7 at worst) at the lowest frequencies tested, either way. Against published calculations of 12 defects, r²SCAN's added resistivity is within 40% for nine. For three shallow dopants it's about two to four times smaller than theirs, which we haven't explained."}, "results": {"r²SCAN": {"mean_conductivity_at_300_K_without_free_carriers_W_per_m_K": {"pure": 2250, "1e17 per cm³": 2240, "1e18 per cm³": 2140, "1e19 per cm³": 1630, "1e20 per cm³": 674, "1e21 per cm³": 201}, "defects_per_cm3_that_lower_it_by": {"a tenth": 2.3e+18, "half": 3.3e+19}, "with_1e20_defects_per_cm3": {"fall_at_300_K_percent": 70, "added_thermal_resistivity_at_300_K_m_K_per_kW": 1.0, "conductivity_at_300_K_with_part_of_the_scattering_W_per_m_K": {"the change of mass alone": 1900, "the change of the bonds alone": 739}, "other_conductivities_W_per_m_K": {"at 200 K": {"pure": 4770, "with_defects": 1030}, "at 400 K": {"pure": 1540, "with_defects": 597}, "at 600 K": {"pure": 964, "with_defects": 508}, "with boundaries that limit free paths to 20 nm, at 300 K": {"pure": 77.9, "with_defects": 66.5}, "with boundaries that limit free paths to 100 nm, at 300 K": {"pure": 314, "with_defects": 193}, "with boundaries that limit free paths to 1000 nm, at 300 K": {"pure": 1220, "with_defects": 398}}, "below_which_half_of_the_heat_is_carried_by_relaxation_times_at_300_K": {"frequency_THz": {"pure": 14}, "free_path_nm": {"pure": 500}}, "mean_scattering_rates_of_phonons_at_300_K_per_ns": {"4 THz": {"by_the_defects": 2.1, "by_their_mass_alone": 0.0048, "by_their_bonds_alone": 2.0, "in_the_pure_crystal": 4.3}, "6 THz": {"by_the_defects": 26, "by_their_mass_alone": 0.026, "by_their_bonds_alone": 21, "in_the_pure_crystal": 8.7}, "8 THz": {"by_the_defects": 630, "by_their_mass_alone": 0.091, "by_their_bonds_alone": 370, "in_the_pure_crystal": 13}, "12 THz": {"by_the_defects": 51, "by_their_mass_alone": 0.64, "by_their_bonds_alone": 77, "in_the_pure_crystal": 19}, "16 THz": {"by_the_defects": 74, "by_their_mass_alone": 4.0, "by_their_bonds_alone": 40, "in_the_pure_crystal": 21}, "24 THz": {"by_the_defects": 77, "by_their_mass_alone": 10, "by_their_bonds_alone": 67, "in_the_pure_crystal": 40}}}, "lowest_resonance": {"frequency_THz": 8.3}, "the_guest's_neighbours": [{"to": "4 C", "distance_Å": 1.67, "stretching_constant_eV_per_Å2": -6.7}], "C's_neighbours_in_the_pure_crystal": [{"to": "4 C", "distance_Å": 1.54, "stretching_constant_eV_per_Å2": 13.8}], "principal_stiffnesses_against_moving_that_atom_alone_eV_per_Å2": {"O": [16.9, 16.9, 16.9], "C in the pure crystal": [46.2, 46.2, 46.2]}}, "HSE06": {"mean_conductivity_at_300_K_without_free_carriers_W_per_m_K": {"pure": 2510, "1e17 per cm³": 2500, "1e18 per cm³": 2390, "1e19 per cm³": 1830, "1e20 per cm³": 801, "1e21 per cm³": 265}, "defects_per_cm3_that_lower_it_by": {"a tenth": 2.3e+18, "half": 3.5e+19}, "with_1e20_defects_per_cm3": {"fall_at_300_K_percent": 68, "added_thermal_resistivity_at_300_K_m_K_per_kW": 0.85, "conductivity_at_300_K_with_part_of_the_scattering_W_per_m_K": {"the change of mass alone": 2130, "the change of the bonds alone": 875}, "other_conductivities_W_per_m_K": {"at 200 K": {"pure": 5440, "with_defects": 1350}, "at 400 K": {"pure": 1700, "with_defects": 681}, "at 600 K": {"pure": 1060, "with_defects": 570}, "with boundaries that limit free paths to 20 nm, at 300 K": {"pure": 79.3, "with_defects": 68.2}, "with boundaries that limit free paths to 100 nm, at 300 K": {"pure": 323, "with_defects": 201}, "with boundaries that limit free paths to 1000 nm, at 300 K": {"pure": 1300, "with_defects": 430}}, "below_which_half_of_the_heat_is_carried_by_relaxation_times_at_300_K": {"frequency_THz": {"pure": 14}, "free_path_nm": {"pure": 580}}, "mean_scattering_rates_of_phonons_at_300_K_per_ns": {"4 THz": {"by_the_defects": 0.93, "by_their_mass_alone": 0.0045, "by_their_bonds_alone": 0.9, "in_the_pure_crystal": 3.3}, "6 THz": {"by_the_defects": 7.8, "by_their_mass_alone": 0.025, "by_their_bonds_alone": 7.1, "in_the_pure_crystal": 6.9}, "8 THz": {"by_the_defects": 81, "by_their_mass_alone": 0.085, "by_their_bonds_alone": 57, "in_the_pure_crystal": 11}, "12 THz": {"by_the_defects": 100, "by_their_mass_alone": 0.6, "by_their_bonds_alone": 180, "in_the_pure_crystal": 17}, "16 THz": {"by_the_defects": 62, "by_their_mass_alone": 3.7, "by_their_bonds_alone": 38, "in_the_pure_crystal": 19}, "24 THz": {"by_the_defects": 76, "by_their_mass_alone": 10, "by_their_bonds_alone": 63, "in_the_pure_crystal": 38}}}, "lowest_resonance": {"frequency_THz": 9.7}, "the_guest's_neighbours": [{"to": "4 C", "distance_Å": 1.64, "stretching_constant_eV_per_Å2": -5.8}], "C's_neighbours_in_the_pure_crystal": [{"to": "4 C", "distance_Å": 1.53, "stretching_constant_eV_per_Å2": 15.6}], "principal_stiffnesses_against_moving_that_atom_alone_eV_per_Å2": {"O": [19.2, 19.2, 19.2], "C in the pure crystal": [48.9, 48.9, 48.9]}}, "PBEsol": {"mean_conductivity_at_300_K_without_free_carriers_W_per_m_K": {"pure": 2220, "1e17 per cm³": 2210, "1e18 per cm³": 2120, "1e19 per cm³": 1640, "1e20 per cm³": 695, "1e21 per cm³": 206}, "defects_per_cm3_that_lower_it_by": {"a tenth": 2.5e+18, "half": 3.6e+19}, "with_1e20_defects_per_cm3": {"fall_at_300_K_percent": 69, "added_thermal_resistivity_at_300_K_m_K_per_kW": 0.99, "conductivity_at_300_K_with_part_of_the_scattering_W_per_m_K": {"the change of mass alone": 1890, "the change of the bonds alone": 764}, "other_conductivities_W_per_m_K": {"at 200 K": {"pure": 4770, "with_defects": 1060}, "at 400 K": {"pure": 1510, "with_defects": 612}, "at 600 K": {"pure": 934, "with_defects": 512}, "with boundaries that limit free paths to 20 nm, at 300 K": {"pure": 79.5, "with_defects": 68.3}, "with boundaries that limit free paths to 100 nm, at 300 K": {"pure": 319, "with_defects": 200}, "with boundaries that limit free paths to 1000 nm, at 300 K": {"pure": 1210, "with_defects": 413}}, "below_which_half_of_the_heat_is_carried_by_relaxation_times_at_300_K": {"frequency_THz": {"pure": 14}, "free_path_nm": {"pure": 490}}, "mean_scattering_rates_of_phonons_at_300_K_per_ns": {"4 THz": {"by_the_defects": 2.1, "by_their_mass_alone": 0.0051, "by_their_bonds_alone": 2.0, "in_the_pure_crystal": 4.1}, "6 THz": {"by_the_defects": 26, "by_their_mass_alone": 0.028, "by_their_bonds_alone": 21, "in_the_pure_crystal": 8.2}, "8 THz": {"by_the_defects": 640, "by_their_mass_alone": 0.097, "by_their_bonds_alone": 410, "in_the_pure_crystal": 13}, "12 THz": {"by_the_defects": 45, "by_their_mass_alone": 0.71, "by_their_bonds_alone": 65, "in_the_pure_crystal": 19}, "16 THz": {"by_the_defects": 76, "by_their_mass_alone": 4.5, "by_their_bonds_alone": 40, "in_the_pure_crystal": 22}, "24 THz": {"by_the_defects": 70, "by_their_mass_alone": 9.6, "by_their_bonds_alone": 62, "in_the_pure_crystal": 42}}}, "lowest_resonance": {"frequency_THz": 8.2}, "the_guest's_neighbours": [{"to": "4 C", "distance_Å": 1.66, "stretching_constant_eV_per_Å2": -5.8}], "C's_neighbours_in_the_pure_crystal": [{"to": "4 C", "distance_Å": 1.54, "stretching_constant_eV_per_Å2": 14.2}], "principal_stiffnesses_against_moving_that_atom_alone_eV_per_Å2": {"O": [16.5, 16.5, 16.5], "C in the pure crystal": [45.1, 45.1, 45.1]}}}, "agreement": "At 300 K, 1e20 of these defects per cm³ lower the mean conductivity by 70% in r²SCAN, 68% in HSE06 and 69% in PBEsol. So the methods roughly agree on the added resistivity, whose largest value is 1.22 times the smallest. Beside that of the C that it replaces, the guest's mean stiffness is 64% lower in r²SCAN, 61% lower in HSE06 and 64% lower in PBEsol. In every method the change of the bonds alone scatters more than that of mass. The lowest resonance is at 8.3 THz in r²SCAN, 9.7 THz in HSE06 and 8.2 THz in PBEsol.", "structure": {"host": {"cell_in_Å": {"r²SCAN": {"a": 3.561}, "HSE06": {"a": 3.543}, "PBEsol": {"a": 3.555}}, "sites_in_r²SCAN": [["C", "8a", 0.125, 0.125, 0.125]], "origin_choice": 2, "starting_structure": "a measured one from the Crystallography Open Database"}, "the_guest's_place_in_r²SCAN_as_fractions_of_the_cell": [0.124, 0.126, 0.126], "nearby_atoms_in_r²SCAN_in_Å_from_the_guest_with_x_along_a_and_y_in_the_plane_of_a_and_b": [["O", 0.0, 0.0, 0.0], ["C", 0.97, -0.97, 0.96], ["C", 0.97, 0.96, -0.97], ["C", -0.96, 0.96, 0.96], ["C", -0.96, -0.97, -0.97], ["C", 0.01, 1.78, 1.78], ["C", -1.78, -1.79, 0.0], ["C", -1.78, -0.01, 1.78], ["C", 1.79, 1.78, 0.0], ["C", 0.0, 1.78, -1.79], ["C", -1.78, 0.0, -1.79], ["C", -1.78, 1.78, -0.01], ["C", 0.0, -1.79, 1.78], ["C", 1.79, 0.0, 1.78], ["C", 0.01, -1.79, -1.79], ["C", 1.79, -0.01, -1.79], ["C", 1.79, -1.79, -0.01]]}, "notes": {"on all the methods": ["These values are for this defect alone, spread at random, with no clusters or precipitates. The higher concentrations may be far more than the crystal can dissolve.", "A charged defect comes with free carriers or with other defects that balance its charge, and their own scattering is left out, as is any heat that carriers conduct. For a shallow dopant, the free carriers can scatter more than the dopant does.", "Spin–orbit coupling is left out.", "In r²SCAN, the added resistivity at 1e20 per cm³ changes by 0.69% without the finest mesh of wavevectors, by relaxation times, and by 2.6% if the second neighbours' own force constants come from the strain alone.", "In the small supercell, one k-point leaves a force of up to 0.24 eV/Å in r²SCAN on the structure that was relaxed with several. So the defect feels its periodic images strongly there, and the other methods' differences from r²SCAN are less sure.", "The pure crystal's own force constants and scattering rates were calculated once beforehand, in 65 core-hours, which the runs below leave out.", "VASP prints its BRMIX warning once in a charged cell's first, rough run, since that starts from neutral atoms' density. That one is harmless."]}, "run_times": ["r²SCAN relaxation in VASP (64 atoms): 187 s on 32 vCPUs (AMD EPYC).", "r²SCAN relaxation in VASP, 2 runs (64 to 216 atoms): 21 to 315 s each on 16 vCPUs (Intel Xeon).", "r²SCAN force constants in VASP, 2 runs (64 to 216 atoms): 207 to 1,349 s each on 16 vCPUs (AMD EPYC, Intel Xeon).", "the change in the force constants, and the supercell's stability, 4 runs: 1 to 3 s each on 4 vCPUs (AMD EPYC).", "the T-matrix, and the Boltzmann equation in phono3py, 3 runs: 321 to 423 s each on 16 vCPUs (AMD EPYC, Intel Xeon).", "the scattering's phase shifts, for any resonances, 3 runs: 99 to 108 s each on 16 vCPUs (AMD EPYC).", "HSE06 relaxation in VASP (64 atoms): 181 s on 16 vCPUs (AMD EPYC).", "HSE06 force constants in VASP (64 atoms): 624 s on 16 vCPUs (AMD EPYC).", "PBEsol relaxation in VASP (64 atoms): 30 s on 16 vCPUs (AMD EPYC).", "PBEsol force constants in VASP (64 atoms): 76 s on 16 vCPUs (AMD EPYC)."]}